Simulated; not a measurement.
{"material": "amorphous SiO₂/largely crystalline HfO₂ with an oxide layer of 75% Ce and 25% V", "family": "dipole layers between amorphous silica and largely crystalline hafnia", "design": {"dopant": "V", "codopant": "Ce", "share": 75}, "added_cations_1e14_per_cm2": {"Ce": 5.44, "V": 1.81}, "method": "Learned potentials made this structure. NEP89 quenched the two films, and PET-MAD relaxed them, and then, with every mass set to 25 u, melted the middle of the stack at 5000 K, held it at 3200 K for 4.5 ps, cooled it to 1400 K in 9 ps and then to 100 K, and relaxed it. r²SCAN at 500 eV (PAW, Γ point, dipole correction) then relaxed it for up to 12 steps, towards 0.12 eV/Å. Atoms tagged 0 stayed where the potentials put them, and those tagged 2 moved as one body. The undoped stacks' and crystalline oxides' values were calculated beforehand in the DFT code, with the same PAW files. A threshold shift is the vacuum step of a blank, which is the same stack with a layer of HfO₂, less this stack's.", "check_against_measurements": "This method missed its check: for six elements, differences between mean shifts were 0.32 V off, where 0.25 was allowed and predicting no change gives 0.44. That supports a large change's direction, and not its size. The other quantities are unchecked. No measured shift was compared for Ce. No measured shift was compared for V.", "limits": "There is no silicon channel, gate metal or fixed charge, and the layer was put at the interface by hand. The potentials have no explicit long-range electrostatics. PET-MAD's energies favour large dipoles more than r²SCAN's do, so it probably exaggerates differences between layers. The slab's free faces can set its gap. The melt's height is fixed by an assumed volume for each oxide, which the added thickness mostly repeats.", "note": "This is one small glass. Its step scatters from glass to glass by 0.6 to 1.2 V, depending on the layer, so only the mean of many is a prediction. A state's shares are as the DFT code divides it among the atoms, and another division would give other shares.", "zero_of_the_shifts": "The blank only adds HfO₂ to HfO₂, which should shift nothing, yet its vacuum step lies 0.26 ± 0.05 V from that of the stack with no layer, for an unknown cause. So the zero of these shifts is unsure by about that much, and those from the blank were mostly more negative than the measured ones.", "threshold_shift_of_all_cells_V": {"mean": -0.461, "standard_error": 0.061, "cells": 122, "mean_from_the_stack_with_no_layer": -0.198}, "r2SCAN": {"vacuum_step_hafnia_less_silica_eV": -1.783, "slab_gap_eV": 1.263, "highest_filled_state_shares": {"O": 0.96, "Si": 0.0, "Hf": 0.04, "V": 0.0, "Ce": 0.0}, "lowest_empty_state_shares": {"O": 0.03, "Si": 0.0, "Hf": 0.0, "V": 0.01, "Ce": 0.96}, "threshold_shift_V": 0.102, "largest_force_left_eV_per_angstrom": 0.156, "dopants": {"Ce": {"effective_coordination_number": 4.6, "oxygen_bond_angstrom": 2.204, "share_of_its_oxygens_on_Si": 0.31, "share_of_its_oxygens_on_Hf": 0.58}, "V": {"effective_coordination_number": 4.2, "oxygen_bond_angstrom": 1.74, "share_of_its_oxygens_on_Si": 0.12, "share_of_its_oxygens_on_Hf": 0.5}}, "Si_O_Si_bridges": 42, "oxygens_on_one_Si": 13, "O_O_bonds": 0}, "structure_from_the_learned_potentials": {"cell_angstrom": [10.5, 10.5, 30.0], "elements": "O O Si O O Si O Si Si O O O Si O O O O O O O O O O Si O O O O O Si Si O Si Si O O O O Si O O O O Si Si O Si Si Si O O Si Si O Si O O O Si O O O Si O Si O O Si O O O Si O O Hf O O O Hf O Hf O O O O O O Hf O O Hf O O O O O Hf O Hf O Hf O Hf O Hf Hf O Hf Hf Hf O Hf O O Hf O O Hf O Hf O Hf O O O O O O O O Hf Hf O Hf O O O O Hf O Hf O O O V O O O O O O O O O Ce O Ce O O O Ce O Ce O Ce V O Ce O", "tags": "1011100100000111101111000110011001011110001000101000001011010010000110101212212112111221121111211222112222122221212121221122122111121112222112121111111111111111111111111", "positions_angstrom": [[6.915, 7.596, 11.53], [4.267, 9.809, 8.923], [1.564, 0.159, 11.467], [4.056, 5.811, 19.644], [1.93, 0.336, 13.019], [1.011, 0.326, 6.875], [6.202, 9.382, 7.002], [9.001, 0.676, 11.975], [4.406, 6.244, 7.344], [1.91, 1.123, 5.774], [3.037, 5.492, 7.735], [6.726, 3.792, 5.314], [10.164, 8.204, 6.762], [1.095, 6.399, 10.102], [8.676, 4.056, 11.198], [10.471, 0.316, 11.292], [9.488, 4.766, 13.621], [7.624, 4.59, 7.733], [2.09, 9.278, 10.651], [4.998, 8.654, 16.312], [2.287, 9.177, 15.609], [2.503, 1.06, 10.399], [8.337, 10.475, 7.993], [10.288, 6.881, 9.304], [7.386, 8.302, 9.041], [2.022, 4.036, 9.517], [8.293, 9.786, 11.184], [5.408, 3.419, 7.596], [9.9, 5.67, 8.298], [1.376, 8.055, 14.816], [6.136, 7.453, 12.908], [10.489, 1.35, 7.581], [3.357, 1.663, 6.3], [1.687, 5.04, 10.752], [8.288, 2.269, 6.661], [0.713, 4.239, 11.747], [2.899, 5.548, 11.708], [3.59, 5.552, 14.317], [7.998, 8.336, 10.571], [9.252, 4.658, 5.81], [2.946, 2.609, 7.582], [0.332, 9.541, 6.149], [2.062, 7.505, 13.451], [2.288, 4.052, 7.91], [7.985, 3.82, 6.342], [8.599, 2.178, 9.297], [7.806, 2.893, 10.516], [4.647, 9.438, 7.381], [2.768, 10.213, 9.467], [0.233, 6.815, 6.128], [1.908, 10.267, 8.1], [6.268, 4.406, 8.586], [8.918, 1.454, 7.899], [4.84, 5.424, 5.978], [4.449, 6.049, 18.091], [10.433, 8.205, 8.377], [8.512, 0.259, 13.536], [6.465, 3.653, 9.99], [7.622, 9.087, 7.656], [9.24, 7.287, 10.468], [4.16, 0.255, 6.528], [5.475, 5.844, 8.553], [9.797, 3.769, 12.355], [4.175, 7.852, 7.134], [10.364, 5.351, 6.766], [8.543, 8.26, 6.603], [1.026, 4.237, 6.909], [3.237, 6.454, 13.009], [7.595, 4.695, 16.043], [4.233, 2.712, 5.384], [7.577, 1.628, 11.537], [5.255, 3.833, 6.0], [5.187, 2.578, 18.73], [6.736, 0.677, 24.625], [1.182, 2.46, 20.424], [6.739, 4.176, 24.635], [1.485, 0.675, 24.626], [0.295, 7.104, 20.774], [2.78, 9.417, 24.257], [9.135, 6.431, 17.611], [9.692, 5.719, 19.577], [9.506, 2.425, 22.866], [2.949, 7.677, 21.08], [1.078, 6.787, 15.796], [6.955, 0.023, 15.755], [9.178, 7.677, 24.678], [6.784, 5.923, 22.674], [2.122, 5.931, 20.641], [9.46, 3.815, 18.373], [6.781, 9.427, 22.668], [1.916, 5.307, 16.928], [7.814, 7.972, 15.989], [5.841, 7.751, 21.017], [0.693, 1.113, 15.732], [6.785, 2.433, 22.672], [0.235, 4.299, 20.906], [6.438, 9.535, 20.267], [1.533, 5.921, 22.674], [2.783, 2.421, 24.259], [6.737, 7.678, 24.627], [3.309, 9.189, 17.535], [7.847, 5.048, 19.938], [8.032, 9.423, 24.252], [4.253, 9.419, 22.866], [0.119, 0.675, 23.152], [8.033, 2.423, 24.256], [5.972, 3.278, 13.333], [8.033, 5.924, 24.259], [2.782, 5.919, 24.261], [0.118, 7.674, 23.153], [3.926, 7.671, 24.684], [0.171, 2.579, 17.15], [3.931, 4.169, 24.686], [2.102, 3.278, 17.695], [5.367, 7.671, 23.156], [4.494, 9.408, 19.213], [4.255, 5.921, 22.873], [3.938, 2.559, 17.045], [1.485, 7.671, 24.629], [0.122, 4.174, 23.156], [5.438, 4.12, 21.114], [3.126, 9.564, 20.68], [9.177, 0.671, 24.677], [9.504, 9.425, 22.86], [8.766, 1.892, 16.692], [3.925, 0.666, 24.679], [1.535, 2.431, 22.672], [3.328, 7.089, 17.507], [1.226, 5.717, 18.736], [6.693, 6.307, 13.91], [2.636, 0.744, 14.816], [5.372, 4.173, 23.16], [0.307, 4.391, 16.141], [4.392, 2.483, 20.53], [6.048, 6.151, 18.272], [4.258, 2.424, 22.872], [1.531, 9.422, 22.67], [9.181, 4.172, 24.679], [5.367, 0.671, 23.154], [9.467, 9.281, 17.654], [6.132, 5.845, 20.406], [1.488, 4.174, 24.634], [8.614, 7.72, 19.647], [9.505, 5.924, 22.87], [6.431, 8.938, 15.535], [1.91, 9.371, 19.055], [2.786, 3.771, 20.567], [2.812, 1.171, 20.479], [5.289, 0.565, 21.033], [4.519, 0.458, 14.082], [6.303, 8.861, 13.787], [10.394, 8.676, 14.581], [3.464, 0.607, 16.908], [0.39, 1.482, 18.819], [7.479, 3.368, 17.717], [9.728, 2.196, 12.669], [5.511, 4.622, 14.814], [5.792, 2.762, 16.097], [0.25, 0.774, 21.159], [4.067, 4.816, 17.04], [10.132, 9.797, 19.813], [8.199, 10.431, 20.146], [9.397, 10.412, 15.479], [3.171, 2.621, 15.186], [6.283, 1.27, 13.771], [8.297, 8.037, 17.965], [4.566, 7.294, 12.604], [9.222, 5.904, 15.316], [6.852, 8.901, 18.3]]}, "structure_after_r2SCAN": {"cell_angstrom": [10.5, 10.5, 30.0], "elements": "O O Si O O Si O Si Si O O O Si O O O O O O O O O O Si O O O O O Si Si O Si Si O O O O Si O O O O Si Si O Si Si Si O O Si Si O Si O O O Si O O O Si O Si O O Si O O O Si O O Hf O O O Hf O Hf O O O O O O Hf O O Hf O O O O O Hf O Hf O Hf O Hf O Hf Hf O Hf Hf Hf O Hf O O Hf O O Hf O Hf O Hf O O O O O O O O Hf Hf O Hf O O O O Hf O Hf O O O V O O O O O O O O O Ce O Ce O O O Ce O Ce O Ce V O Ce O", "tags": "1011100100000111101111000110011001011110001000101000001011010010000110101212212112111221121111211222112222122221212121221122122111121112222112121111111111111111111111111", "positions_angstrom": [[6.82, 7.299, 11.355], [4.267, 9.809, 8.923], [1.514, -0.214, 11.441], [4.375, 5.13, 19.442], [1.836, -0.135, 13.014], [1.011, 0.326, 6.875], [6.202, 9.382, 7.002], [9.054, 0.477, 11.812], [4.406, 6.244, 7.344], [1.91, 1.123, 5.774], [3.037, 5.492, 7.735], [6.726, 3.792, 5.314], [10.164, 8.204, 6.762], [1.108, 6.382, 10.094], [8.591, 3.951, 11.268], [10.412, -0.245, 11.206], [9.493, 4.077, 13.701], [7.624, 4.59, 7.733], [2.156, 9.029, 10.541], [5.112, 8.175, 16.069], [2.361, 8.71, 15.55], [2.402, 0.857, 10.501], [8.337, 10.475, 7.993], [10.288, 6.881, 9.304], [7.386, 8.302, 9.041], [1.962, 3.976, 9.494], [8.077, 9.614, 11.297], [5.408, 3.419, 7.596], [9.9, 5.67, 8.298], [1.429, 7.6, 14.792], [6.15, 7.028, 12.771], [10.489, 1.35, 7.581], [3.357, 1.663, 6.3], [1.676, 5.0, 10.708], [8.288, 2.269, 6.661], [0.653, 4.301, 11.734], [2.979, 5.314, 11.623], [3.646, 5.136, 14.265], [7.922, 8.186, 10.563], [9.252, 4.658, 5.81], [2.946, 2.609, 7.582], [0.332, 9.541, 6.149], [2.052, 7.085, 13.398], [2.288, 4.052, 7.91], [7.985, 3.82, 6.342], [8.599, 2.178, 9.297], [7.753, 2.806, 10.513], [4.647, 9.438, 7.381], [2.756, 10.118, 9.457], [0.233, 6.815, 6.128], [1.908, 10.267, 8.1], [6.268, 4.406, 8.586], [8.918, 1.454, 7.899], [4.84, 5.424, 5.978], [4.788, 5.468, 17.919], [10.433, 8.205, 8.377], [8.697, 0.202, 13.445], [6.44, 3.609, 9.981], [7.622, 9.087, 7.656], [9.24, 7.246, 10.479], [4.16, 0.255, 6.528], [5.475, 5.844, 8.553], [9.842, 3.519, 12.213], [4.175, 7.852, 7.134], [10.364, 5.351, 6.766], [8.543, 8.26, 6.603], [1.026, 4.237, 6.909], [3.292, 6.109, 12.996], [7.692, 4.24, 15.89], [4.233, 2.712, 5.384], [7.602, 1.464, 11.458], [5.255, 3.833, 6.0], [5.515, 1.997, 18.518], [7.096, 0.0, 24.431], [1.569, 1.81, 20.306], [7.099, 3.5, 24.441], [1.844, -0.002, 24.432], [0.563, 6.437, 20.616], [3.14, 8.741, 24.063], [9.397, 5.913, 17.495], [10.014, 5.147, 19.409], [9.866, 1.748, 22.672], [3.227, 6.992, 20.839], [1.256, 6.325, 15.782], [7.204, -0.527, 15.606], [9.537, 7.0, 24.484], [7.144, 5.247, 22.479], [2.447, 5.216, 20.424], [9.657, 3.332, 18.091], [7.14, 8.75, 22.474], [2.27, 4.799, 16.694], [7.86, 7.209, 15.886], [6.121, 7.104, 20.829], [0.95, 0.676, 15.624], [7.145, 1.756, 22.477], [0.587, 3.645, 20.686], [6.604, 8.897, 20.048], [1.892, 5.244, 22.479], [3.142, 1.744, 24.065], [7.096, 7.001, 24.433], [3.534, 8.632, 17.416], [8.191, 4.518, 19.816], [8.392, 8.747, 24.058], [4.612, 8.743, 22.672], [0.478, -0.002, 22.958], [8.393, 1.746, 24.062], [5.91, 2.618, 13.164], [8.393, 5.247, 24.064], [3.141, 5.242, 24.067], [0.478, 6.997, 22.958], [4.286, 6.994, 24.49], [0.449, 2.135, 17.006], [4.29, 3.492, 24.491], [2.402, 2.739, 17.478], [5.726, 6.994, 22.962], [4.616, 8.82, 19.145], [4.615, 5.244, 22.679], [4.22, 1.975, 16.889], [1.844, 6.994, 24.434], [0.481, 3.497, 22.962], [5.807, 3.453, 20.918], [3.052, 8.882, 20.529], [9.537, -0.006, 24.483], [9.864, 8.748, 22.666], [9.048, 1.355, 16.506], [4.285, -0.011, 24.485], [1.895, 1.754, 22.478], [3.66, 6.519, 17.358], [1.546, 5.108, 18.528], [6.632, 5.713, 13.567], [2.839, 0.21, 14.689], [5.732, 3.496, 22.966], [0.639, 3.887, 15.934], [4.782, 1.814, 20.345], [6.384, 5.593, 18.124], [4.617, 1.747, 22.678], [1.891, 8.745, 22.476], [9.54, 3.495, 24.485], [5.726, -0.006, 22.96], [9.538, 8.752, 17.368], [6.443, 5.211, 20.261], [1.848, 3.497, 24.44], [8.807, 7.281, 19.457], [9.865, 5.247, 22.675], [6.642, 8.386, 15.466], [2.006, 8.743, 18.828], [3.14, 3.119, 20.409], [3.198, 0.544, 20.197], [5.719, 0.016, 20.851], [4.606, -0.247, 13.808], [6.602, 8.329, 13.712], [10.41, 8.132, 14.575], [3.706, 0.047, 16.758], [0.582, 1.012, 18.694], [7.654, 2.831, 17.47], [9.968, 1.92, 12.125], [5.629, 4.053, 14.582], [6.069, 2.198, 15.916], [0.786, -0.045, 20.945], [4.421, 4.25, 16.843], [10.234, 9.397, 19.445], [8.336, 9.952, 19.855], [9.617, 10.061, 15.292], [3.515, 2.056, 15.002], [6.368, 0.617, 13.485], [8.425, 7.48, 17.787], [4.554, 7.069, 12.666], [9.484, 5.372, 15.303], [6.958, 8.358, 18.043]]}, "run_times": ["melt and quench of 2 cells with the learned potential PET-MAD, 64 runs (169 atoms): 2,076 to 7,426 s each on 4 vCPUs (AMD EPYC, Intel Xeon).", "r²SCAN relaxation, 126 runs (169 atoms): 527 to 4,284 s each on 16 vCPUs (AMD EPYC, Intel Xeon).", "HSE06 single point, 4 runs (169 atoms): 1,064 to 1,341 s each on 16 vCPUs (AMD EPYC, Intel Xeon).", "r²SCAN relaxation, with no result as it passed its time limit: 21,604 s on 16 vCPUs (Intel Xeon)."]}